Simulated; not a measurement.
{"formula": "PbSe", "space_group": "Fm-3m", "property": "point defect", "of": {"defect": "Se vacancy"}, "method": {"name": "DD-RSH-CAM supercell at one k-point, with the atoms held where r²SCAN+rVV10 left them after a search in PBEsol, and corrected for its size", "program": "VASP 6.6.1, with our DFT code for the band gap and the permittivities, our DFT code for the step to the valence-band top, and pydefect 0.10.1 for the correction", "known_error": "Seven anion vacancies' levels were 0.2 eV from measured ones on average. Any check of this hybrid's levels against measurement, here or in the notes, used r²SCAN's step from the supercell's highest filled level to the valence-band top. None was repeated with the hybrid's own step, which is used here. That step is calculated in our DFT code, and is taken to be the same in VASP."}, "notes": ["Charges from +2 to 0 were calculated, in a supercell of 54 atoms whose images lie 13.0 Å apart. There, at one mean-value k-point, away from Γ, VASP relaxed seven defect structures with PBEsol, and then, with r²SCAN+rVV10, the best at each charge that the defect held. A relaxation stops, often at its first step in the second functional, once it is predicted to gain under 4 meV more in the first or 8 meV in the second, and that gain is counted. One that runs out of steps may have up to 50 meV left. The size correction (after Kumagai and Oba) uses a static permittivity of over 200.", "The remaining notes are on the crystal's structure and ground state.", "Without spin–orbit coupling, the gap in r²SCAN+rVV10 of a compound of Pb, Bi or Po can be far wider than the real one, as it is in PbTe and Bi₂Te₃.", "With spin–orbit coupling a gap in r²SCAN+rVV10 is usually too narrow, so it needn't be nearer the real one than the gap without."], "caution": "Some of these results are doubtful; see the notes after them.", "values": {"host_band_gap_eV": 0.53, "stable_charges": [2, 0], "further_charges_may_be_stable": true, "transition_levels": [{"charges": "+2/0", "above_valence_band_eV": 0.33, "below_conduction_band_eV": 0.19}]}, "structure": {"cell": {"a": 6.14}, "sites": [["Pb", "4a", 0, 0, 0], ["Se", "4b", 0.5, 0.5, 0.5]], "relaxed_in": "r²SCAN+rVV10", "starting_structure": "a calculated one from the Materials Project"}, "ground_state": {"method": "r²SCAN+rVV10", "program": "our DFT code", "energy_above_hull_meV_per_atom": 0, "magnetic_order": "none"}, "notes_on_the_results": {"notes": ["VASP then ran DD-RSH-CAM on three of the defect's structures and on the perfect cell, with the atoms held. Those are the states that were stable in r²SCAN or might become so, and the hybrid hasn't tested any other charge. The valence-band top is the perfect cell's highest level, moved by DD-RSH-CAM's own step from its k-point to the true top, and the gap of 0.5 eV is DD-RSH-CAM's by our DFT code. Spin–orbit coupling is left out, and may narrow that gap by up to about 1 eV. The step from the perfect cell's highest filled level to the valence-band top is 0.41 eV, by two DD-RSH-CAM runs in our DFT code on r²SCAN+rVV10's structures: the perfect supercell at its one k-point, and the crystal's own cell on a k-mesh. Having only one k-point shifts that level, usually downwards through the exact exchange, and counting the step from it cancels that error. DD-RSH-CAM's share of exact exchange falls from 100% at short range to 6% at long range, which is the inverse of the crystal's electronic permittivity, and is half way between at 0.4 Å.", "As the Fermi level rises through the gap, the defect's charge goes from +2 to 0. (+2/0) lies 0.33 eV above the valence-band top and 0.19 eV below the conduction-band bottom. It takes more than one electron at once, but there the charge +1 lies 0.01 eV higher, so near that a negative U isn't shown. No negative state was found to be stable in the gap.", "Counting from the valence-band top, the study from r²SCAN+rVV10's energies, in HSE06's gap of 0.7 eV, has (+2/+1) at 0.39 eV; (+1/0) at 0.40 eV. That puts (+2/+1) 0.33 eV and (+1/0) 0.32 eV below HSE06's conduction-band bottom.", "At a charge of +2, its 6 nearest Pb (at first 3.07 Å away) move about 0.15 Å outwards. At a charge of 0, its 6 nearest Pb (at first 3.07 Å away) move about 0.1 Å inwards.", "No run was made at a negative charge, since the search stops where PBEsol shows no level of the defect's own for more electrons, so such a state isn't ruled out.", "The remaining notes are on the crystal's structure and ground state.", "The crystal's relaxation began in space group Pnma with 8 atoms in the primitive cell, and ended within 0.03 Å of the higher symmetry of space group Fm-3m.", "An estimate puts this formula's other structure higher. It rests on a stored DFT result in our DFT code's r²SCAN+rVV10."]}, "run_times": {"this_property": ["Our DFT code, r²SCAN DFPT permittivity and Born charges with their ground state (2 atoms, 9×9×9 k-mesh, further k-points of its own for the field's response): 14 s on 4 vCPUs (AMD EPYC).", "Our DFT code, RPA@r²SCAN dielectric matrix at one q-point with its ground state (2 atoms, 2×2×2 k-mesh, 519 empty bands, 150 eV screening cutoff): 4 s on 4 vCPUs (AMD EPYC).", "Our DFT code, DD-RSH-CAM single point (2 atoms, 6×6×6 k-mesh): 10 s on 16 vCPUs (AMD EPYC).", "Our DFT code, r²SCAN single point, 2 runs (2 atoms): 3 s (6×6×6 k-mesh) and 4 s (9×9×9 k-mesh) on 4 vCPUs (AMD EPYC).", "Our DFT code, r²SCAN single point with band energies, 3 runs (2 atoms, 7×7×7 k-mesh): from 3 s (bands at 73 k-points) to 4 s (bands at 4 k-points) on 4 vCPUs (AMD EPYC), summing to 10 s.", "Our DFT code, HSE06 single point (2 atoms, 6×6×6 k-mesh): 6 s on 16 vCPUs (AMD EPYC).", "Our DFT code, r²SCAN DFPT Γ-point phonons, permittivity and Born charges with their ground state (2 atoms, 9×9×9 k-mesh, further k-points of its own for the field's response): 20 s on 4 vCPUs (AMD EPYC).", "Our DFT code, r²SCAN DFPT Γ-point phonons with their ground state (2 atoms, 14×14×14 k-mesh): 7 s on 16 vCPUs (AMD EPYC).", "pydefect, finite-size charge corrections, 8 runs: 2 to 3 s each on 4 vCPUs, summing to 21 s.", "Our DFT code, DD-RSH-CAM single point of the perfect supercell for the step to the valence-band top (54 atoms, 1 k-point): 27 s on 16 vCPUs (Intel Xeon).", "Our DFT code, DD-RSH-CAM single point with band edges for the step to the valence-band top (2 atoms, 392 k-points): 7 s on 16 vCPUs (Intel Xeon).", "Its runs, timed or not, include those on the perfect crystal, and the semilocal search for the defect's structures."]}}